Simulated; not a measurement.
{"material": "Ni on ZnO(10-10)", "family": "contacts to zinc oxide and gallium oxide", "design": {"semiconductor": "ZnO", "face": "(10-10)", "contact": "Ni"}, "name": "Ni on ZnO(10-10)", "semiconductor": "ZnO", "semiconductor_face": "(10-10)", "contact": "Ni", "contact_structure": "fcc", "contact_space_group": "Fm-3m", "spin": "collinear, started from parallel moments", "terminating_element": null, "segregated_element": null, "method": "Periodic cells of alternating semiconductor and contact, each with two interfaces and its own orientation of the contact, which takes the strain. The learned potential PET-MAD chose each cell's endings and arrangement. Our DFT code then relaxed all but the semiconductor's middle in r²SCAN (PAW, 480 eV). A barrier joins r²SCAN's Fermi level to the bulk's HSE06 band edges through the electrostatic potential in that middle, with spin–orbit coupling in the valence edge. It and the interface energy are means of the cell's two interfaces. The interface energy is against the bulk semiconductor and the strained contact, whose strain energy is r²SCAN's, at the chemical potentials given, which are in the middle of any range that is left free, and against the pure element for any added atoms. What any stress in that crystal adds to their difference is taken out. The comparison with measurements doesn't test that strain energy. The interface energy with no reservoir has each cell at the potentials that favour it least, of those that the two crystals allow. A relaxation has settled once its forces are under 0.12 eV/Å and the next step promises under 0.03 eV, or once they are under 0.35 eV/Å and two steps have gained under 0.03 eV.", "check_against_measurements": {"summary": "This method failed its comparison with measurements on such contacts. Against published electron barriers of 28 contacts on ZnO and β-Ga₂O₃, it was 0.57 eV off (root mean square), and 0.28 eV too low on average. The difference between two contacts was 0.75 eV off, which is worse than the 0.25 eV of predicting none, as it makes barriers vary with the metal far more than measured ones do. Compounds and interface energies are unchecked. That comparison came before the search was made to favour stoichiometric faces, and a rerun of most of its cases was still worse than predicting none. The calculated gaps of ZnO and β-Ga₂O₃ are only 2.50 and 4.19 eV, against a measured 3.35 (as quoted in Allen's thesis, University of Canterbury, 2008) and 4.88 (as quoted by Mock et al., Physical Review B 96, 245205, 2017), so hole barriers are probably too low. So these values are this method's, and aren't known to be a real contact's.", "properties": {}}, "notes": ["every interface is clean and at 0 K; the search lets the outer 3 to 4 Å of each crystal mix, which for a reactive metal can take up most or all of the contact, as that may be only 11 Å thick", "the search is short and can miss the lowest arrangement, and the barriers have no image lowering or band bending", "the k-mesh is shifted to leave out the zone's centre, so states at a band's very edge aren't sampled; a negative barrier means that the Fermi level lies in the band, and its size is rough", "VASP supplied the band edges' small steps from the k-mesh to the true extrema, and the spin–orbit shift", "in choosing the cells, any more or less O than a stoichiometric face has was priced at whichever end of the semiconductor's range of chemical potentials favours it least"], "caution": "Some of these results are doubtful; see the notes after them.", "electron_barrier_eV": 0.21, "hole_barrier_eV": 2.29, "hse06_band_gap_eV": 2.5, "interface_energy_J_per_m2": 1.9, "interface_energy_with_no_reservoir_J_per_m2": 1.9, "values_are": "means over the cells", "cells_without_a_result": 0, "barrier_standard_error_eV": 0.14, "barrier_standard_error_is": "from the 0.27 eV by which such a contact's cells usually scatter", "chemical_potentials_against_the_elements_eV": {"Zn": -1.64, "O": -1.64, "Ni": 0.0}, "cells": [{"contact_face": "(110)", "contact_strains_percent": [6.2, -6.9], "area_angstrom2": 33.8, "formula": "Ni42O32Zn32", "electron_barrier_eV": 0.01, "hole_barrier_eV": 2.48, "interface_energy_J_per_m2": 1.89, "k_mesh": [6, 6, 1], "largest_force_eV_per_angstrom": 0.068, "relaxation_settled": true, "thickest_mixed_layer_angstrom": 0.0, "contact_atoms": 42, "contact_atoms_over_3.6_angstrom_from_the_semiconductors": 24, "structure_from_the_learned_potential": {"lattice_angstrom": [[3.239, 5.226, 0.0], [-3.239, 5.226, 0.0], [-0.005, -1.323, 35.524]], "species": ["Ni", "Ni", "Ni", "Ni", "Ni", "Ni", "Ni", "Ni", "Ni", "Ni", "Ni", "Ni", "Ni", "Zn", "O", "Zn", "O", "Zn", "O", "O", "Zn", "O", "O", "Zn", "Zn", "Zn", "O", "Zn", "O", "Zn", "O", "Zn", "O", "Zn", "O", "Zn", "O", "Zn", "O", "Zn", "O", "Zn", "O", "Zn", "O", "Zn", "O", "Zn", "O", "Zn", "O", "Zn", "O", "Zn", "O", "Zn", "O", "Zn", "Zn", "O", "O", "Zn", "Zn", "O", "O", "O", "O", "Zn", "Zn", "Zn", "O", "O", "Zn", "O", "O", "Zn", "Zn", "Ni", "Ni", "Ni", "Ni", "Ni", "Ni", "Ni", "Ni", "Ni", "Ni", "Ni", "Ni", "Ni", "Ni", "Ni", "Ni", "Ni", "Ni", "Ni", "Ni", "Ni", "Ni", "Ni", "Ni", "Ni", "Ni", "Ni", "Ni", "Ni"], "cartesian_positions_angstrom": [[-1.976, 4.234, -13.264], [1.276, 4.233, -13.261], [-1.975, 6.881, -13.26], [1.275, 6.878, -13.26], [2.893, 5.555, -12.124], [-0.35, 5.562, -12.067], [-0.357, 2.991, -12.001], [-0.349, 8.12, -11.991], [1.37, 4.259, -10.752], [-2.064, 4.258, -10.75], [-2.086, 6.863, -10.734], [1.395, 6.852, -10.72], [-0.382, 5.581, -9.548], [-0.324, 8.082, -9.418], [1.42, 5.533, -9.395], [-0.325, 3.018, -9.407], [-2.199, 5.55, -9.379], [-3.2, 5.27, -7.576], [-0.054, 8.498, -7.526], [-0.042, 3.19, -7.474], [0.063, 5.151, -7.24], [1.701, 5.859, -6.52], [-1.606, 5.845, -6.513], [1.543, 7.83, -6.555], [-1.63, 7.813, -6.546], [1.633, 5.224, -4.637], [1.615, 3.244, -4.694], [-1.628, 5.218, -4.635], [-1.626, 3.238, -4.696], [0.0, 2.62, -3.74], [0.0, 0.64, -3.74], [0.0, 7.846, -3.74], [0.0, 5.866, -3.74], [0.0, 0.008, -1.87], [0.0, 8.479, -1.87], [0.0, 5.233, -1.87], [0.0, 3.253, -1.87], [1.619, 2.62, -0.935], [-1.619, 5.866, -0.935], [-1.619, 2.62, -0.935], [1.619, 5.866, -0.935], [-1.619, 5.233, 0.935], [-1.619, 3.253, 0.935], [1.619, 5.233, 0.935], [1.619, 3.253, 0.935], [0.0, 7.846, 1.87], [0.0, 5.866, 1.87], [0.0, 2.62, 1.87], [0.0, 0.64, 1.87], [0.0, 5.233, 3.74], [0.0, 3.253, 3.74], [0.0, 0.008, 3.74], [0.0, 8.479, 3.74], [-1.619, 2.612, 4.644], [1.618, 5.856, 4.683], [1.62, 2.617, 4.658], [-1.621, 5.861, 4.682], [1.604, 5.208, 6.534], [-1.633, 5.23, 6.54], [-1.608, 3.251, 6.514], [1.63, 3.229, 6.546], [-0.01, 2.592, 7.423], [0.035, 7.824, 7.424], [-0.021, 0.611, 7.496], [-0.011, 5.844, 7.495], [0.016, 3.218, 9.305], [0.09, 8.458, 9.312], [-0.013, 5.187, 9.342], [3.159, 5.203, 9.35], [-1.551, 7.751, 10.028], [-1.665, 5.792, 10.269], [1.562, 5.874, 10.322], [-1.574, 2.642, 10.366], [-0.58, 2.932, 12.17], [-0.204, 8.137, 12.19], [-1.948, 5.624, 12.2], [1.292, 5.466, 12.214], [1.236, 2.965, 12.336], [-0.228, 9.456, 13.512], [-0.471, 4.242, 13.526], [-0.447, 1.641, 13.542], [-0.253, 6.865, 13.546], [1.269, 5.5, 14.785], [-1.981, 5.595, 14.794], [1.266, 2.941, 14.86], [1.27, 8.158, 14.918], [-0.36, 4.259, 16.052], [-0.348, 6.835, 16.055], [-0.348, 9.479, 16.053], [-0.359, 1.611, 16.057], [1.267, 8.158, 17.324], [-1.974, 5.545, 17.293], [1.265, 2.932, 17.297], [1.265, 5.544, 17.291], [-0.358, 9.466, 18.539], [-0.352, 1.62, 18.542], [-0.351, 4.24, 18.541], [-0.357, 6.849, 18.542], [1.261, 5.547, 19.776], [1.267, 8.153, 19.778], [-1.971, 5.543, 19.776], [1.262, 2.927, 19.775], [-0.355, 6.847, 21.026], [-0.355, 9.461, 20.993], [-0.355, 1.622, 21.024], [-0.353, 4.235, 21.02]]}, "structure_relaxed_in_r2scan": {"lattice_angstrom": [[3.239, 5.226, 0.0], [-3.239, 5.226, 0.0], [-0.027, -1.336, 35.626]], "species": ["Ni", "Ni", "Ni", "Ni", "Ni", "Ni", "Ni", "Ni", "Ni", "Ni", "Ni", "Ni", "Ni", "Zn", "O", "Zn", "O", "Zn", "O", "O", "Zn", "O", "O", "Zn", "Zn", "Zn", "O", "Zn", "O", "Zn", "O", "Zn", "O", "Zn", "O", "Zn", "O", "Zn", "O", "Zn", "O", "Zn", "O", "Zn", "O", "Zn", "O", "Zn", "O", "Zn", "O", "Zn", "O", "Zn", "O", "Zn", "O", "Zn", "Zn", "O", "O", "Zn", "Zn", "O", "O", "O", "O", "Zn", "Zn", "Zn", "O", "O", "Zn", "O", "O", "Zn", "Zn", "Ni", "Ni", "Ni", "Ni", "Ni", "Ni", "Ni", "Ni", "Ni", "Ni", "Ni", "Ni", "Ni", "Ni", "Ni", "Ni", "Ni", "Ni", "Ni", "Ni", "Ni", "Ni", "Ni", "Ni", "Ni", "Ni", "Ni", "Ni", "Ni"], "cartesian_positions_angstrom": [[-1.928, 4.254, -13.294], [1.323, 4.248, -13.285], [-1.929, 6.895, -13.287], [1.325, 6.896, -13.285], [2.941, 5.564, -12.162], [-0.301, 5.581, -12.09], [-0.309, 2.992, -12.024], [-0.299, 8.146, -12.015], [1.411, 4.294, -10.773], [-2.004, 4.291, -10.771], [-2.038, 6.857, -10.749], [1.446, 6.838, -10.732], [-0.325, 5.622, -9.558], [-0.272, 8.102, -9.413], [1.488, 5.531, -9.34], [-0.277, 3.059, -9.402], [-2.157, 5.56, -9.345], [-3.26, 5.314, -7.645], [-0.078, 8.53, -7.517], [-0.061, 3.188, -7.461], [0.017, 5.171, -7.267], [1.66, 5.871, -6.519], [-1.651, 5.847, -6.509], [1.516, 7.844, -6.561], [-1.644, 7.812, -6.552], [1.636, 5.227, -4.657], [1.615, 3.248, -4.686], [-1.632, 5.22, -4.652], [-1.627, 3.241, -4.685], [0.0, 2.62, -3.74], [0.0, 0.64, -3.74], [0.0, 7.846, -3.74], [0.0, 5.866, -3.74], [0.0, 0.008, -1.87], [0.0, 8.479, -1.87], [0.0, 5.233, -1.87], [0.0, 3.253, -1.87], [1.619, 2.62, -0.935], [-1.619, 5.866, -0.935], [-1.619, 2.62, -0.935], [1.619, 5.866, -0.935], [-1.619, 5.233, 0.935], [-1.619, 3.253, 0.935], [1.619, 5.233, 0.935], [1.619, 3.253, 0.935], [0.0, 7.846, 1.87], [0.0, 5.866, 1.87], [0.0, 2.62, 1.87], [0.0, 0.64, 1.87], [0.0, 5.233, 3.74], [0.0, 3.253, 3.74], [0.0, 0.008, 3.74], [0.0, 8.479, 3.74], [-1.619, 2.609, 4.648], [1.617, 5.856, 4.672], [1.62, 2.615, 4.665], [-1.622, 5.864, 4.672], [1.589, 5.204, 6.533], [-1.648, 5.23, 6.542], [-1.632, 3.254, 6.502], [1.609, 3.226, 6.542], [-0.039, 2.594, 7.432], [0.019, 7.826, 7.438], [-0.038, 0.616, 7.474], [-0.023, 5.849, 7.476], [-0.045, 3.221, 9.288], [0.034, 8.472, 9.299], [-0.036, 5.185, 9.34], [3.119, 5.219, 9.348], [-1.612, 7.771, 10.042], [-1.694, 5.79, 10.241], [1.528, 5.906, 10.303], [-1.652, 2.689, 10.426], [-0.55, 2.932, 12.121], [-0.146, 8.134, 12.119], [-1.911, 5.657, 12.18], [1.33, 5.478, 12.196], [1.281, 3.003, 12.334], [-0.188, 9.441, 13.506], [-0.439, 4.229, 13.525], [-0.398, 1.666, 13.551], [-0.23, 6.892, 13.55], [1.302, 5.518, 14.79], [-1.945, 5.59, 14.802], [1.3, 2.952, 14.866], [1.3, 8.16, 14.937], [-0.331, 4.263, 16.058], [-0.318, 6.842, 16.065], [-0.315, 9.484, 16.061], [-0.33, 1.617, 16.067], [1.294, 8.163, 17.344], [-1.947, 5.555, 17.32], [1.295, 2.937, 17.318], [1.294, 5.546, 17.32], [-0.331, 9.467, 18.582], [-0.325, 1.628, 18.589], [-0.324, 4.241, 18.578], [-0.33, 6.854, 18.59], [1.288, 5.546, 19.813], [1.295, 8.159, 19.815], [-1.945, 5.544, 19.812], [1.288, 2.932, 19.82], [-0.33, 6.844, 21.081], [-0.33, 9.465, 21.055], [-0.331, 1.628, 21.081], [-0.327, 4.237, 21.082]]}}, {"contact_face": "(111)", "contact_strains_percent": [4.2, -4.6], "area_angstrom2": 67.7, "formula": "Ni91O64Zn64", "electron_barrier_eV": 0.39, "hole_barrier_eV": 2.11, "interface_energy_J_per_m2": 1.77, "k_mesh": [4, 4, 1], "largest_force_eV_per_angstrom": 0.048, "relaxation_settled": true, "thickest_mixed_layer_angstrom": 0.0, "contact_atoms": 91, "contact_atoms_over_3.6_angstrom_from_the_semiconductors": 65, "structure_from_the_learned_potential": {"lattice_angstrom": [[-6.478, 0.0, 0.0], [-3.239, -10.451, 0.0], [-2.378, -2.406, 36.613]], "species": ["Ni", "Ni", "Ni", "Ni", "Ni", "Ni", "Ni", "Ni", "Ni", "Ni", "Ni", "Ni", "Ni", "Ni", "Ni", "Ni", "Ni", "Ni", "Ni", "Ni", "Ni", "Ni", "Ni", "Ni", "Ni", "Ni", "O", "Zn", "O", "O", "Zn", "O", "Zn", "Zn", "Zn", "Zn", "Zn", "O", "O", "Zn", "O", "O", "O", "O", "O", "O", "Zn", "Zn", "Zn", "Zn", "O", "O", "O", "O", "Zn", "Zn", "Zn", "Zn", "Zn", "O", "Zn", "O", "Zn", "O", "Zn", "O", "Zn", "O", "Zn", "O", "Zn", "O", "Zn", "O", "Zn", "O", "Zn", "O", "Zn", "O", "Zn", "O", "Zn", "O", "Zn", "O", "Zn", "O", "Zn", "O", "Zn", "O", "Zn", "O", "Zn", "O", "Zn", "O", "Zn", "O", "Zn", "O", "Zn", "O", "Zn", "O", "Zn", "O", "Zn", "O", "Zn", "O", "Zn", "O", "Zn", "O", "Zn", "O", "Zn", "O", "Zn", "O", "Zn", "Zn", "Zn", "Zn", "O", "O", "O", "O", "Zn", "Zn", "Zn", "Zn", "O", "O", "O", "O", "O", "O", "Zn", "O", "O", "Zn", "Zn", "Zn", "Zn", "Zn", "O", "Zn", "O", "O", "Zn", "O", "Ni", "Ni", "Ni", "Ni", "Ni", "Ni", "Ni", "Ni", "Ni", "Ni", "Ni", "Ni", "Ni", "Ni", "Ni", "Ni", "Ni", "Ni", "Ni", "Ni", "Ni", "Ni", "Ni", "Ni", "Ni", "Ni", "Ni", "Ni", "Ni", "Ni", "Ni", "Ni", "Ni", "Ni", "Ni", "Ni", "Ni", "Ni", "Ni", "Ni", "Ni", "Ni", "Ni", "Ni", "Ni", "Ni", "Ni", "Ni", "Ni", "Ni", "Ni", "Ni", "Ni", "Ni", "Ni", "Ni", "Ni", "Ni", "Ni", "Ni", "Ni", "Ni", "Ni", "Ni", "Ni"], "cartesian_positions_angstrom": [[-3.344, -4.944, -14.398], [-3.878, -9.767, -14.355], [-5.388, -3.314, -14.372], [-7.603, -4.144, -14.367], [-8.149, -8.94, -14.34], [-5.585, -5.777, -14.341], [-7.866, -6.561, -14.333], [-2.84, -0.167, -14.306], [-5.114, -0.934, -14.318], [-3.685, -7.356, -14.314], [-0.911, -1.728, -14.313], [-3.174, -2.524, -14.227], [-5.952, -8.139, -14.221], [-4.679, -4.527, -12.501], [-7.431, -10.138, -12.466], [-6.916, -5.362, -12.433], [-5.204, -9.417, -12.408], [-2.766, -6.151, -12.424], [-6.676, -2.996, -12.405], [-6.45, -0.519, -12.383], [-2.998, -8.613, -12.377], [-2.434, -3.817, -12.369], [-2.156, -1.448, -12.159], [-4.982, -7.024, -12.135], [-4.499, -2.12, -12.14], [-7.326, -7.721, -12.128], [-7.994, -7.239, -10.337], [-1.66, -5.188, -10.317], [-1.699, -1.88, -10.294], [-4.853, -1.968, -10.261], [-8.144, -10.408, -10.224], [-4.839, -7.13, -10.214], [-4.842, -10.339, -10.209], [-4.914, -5.142, -10.218], [-6.534, -2.588, -9.424], [-3.177, -7.801, -9.401], [-3.246, -2.623, -9.334], [-6.549, -4.561, -9.302], [-3.247, -4.594, -9.302], [-6.429, -7.852, -9.31], [-6.501, -9.814, -9.282], [-3.238, -9.774, -9.254], [-6.492, -1.989, -7.527], [-3.215, -7.212, -7.51], [-3.246, -1.992, -7.474], [-6.466, -7.202, -7.464], [-6.495, -5.226, -7.438], [-3.243, -5.237, -7.43], [-3.242, -0.018, -7.419], [-6.479, -0.015, -7.404], [-4.868, -4.596, -6.536], [-4.862, -9.815, -6.521], [-1.629, -4.592, -6.521], [-8.097, -9.821, -6.516], [-4.88, -2.615, -6.554], [-4.832, -7.833, -6.546], [-1.618, -2.614, -6.543], [-8.09, -7.841, -6.537], [-1.62, -5.224, -4.652], [-8.097, -7.204, -4.677], [-4.859, -5.221, -4.659], [-4.855, -7.202, -4.68], [-8.096, -10.454, -4.647], [-4.861, -1.983, -4.686], [-4.859, -10.448, -4.651], [-1.618, -1.977, -4.681], [-3.239, -7.831, -3.74], [-3.239, -9.811, -3.74], [-6.478, -7.831, -3.74], [-6.478, -9.811, -3.74], [-6.478, -2.605, -3.74], [-6.478, -4.585, -3.74], [-3.239, -2.605, -3.74], [-3.239, -4.585, -3.74], [-6.478, -5.218, -1.87], [-6.478, -7.198, -1.87], [-3.239, -5.218, -1.87], [-3.239, -7.198, -1.87], [-6.478, -10.444, -1.87], [-3.239, -1.973, -1.87], [-3.239, -10.444, -1.87], [-6.478, -1.973, -1.87], [-8.097, -7.831, -0.935], [-8.097, -9.811, -0.935], [-4.858, -7.831, -0.935], [-4.858, -9.811, -0.935], [-4.858, -2.605, -0.935], [-4.858, -4.585, -0.935], [-1.619, -2.605, -0.935], [-1.619, -4.585, -0.935], [-4.858, -5.218, 0.935], [-4.858, -7.198, 0.935], [-1.619, -5.218, 0.935], [-8.097, -7.198, 0.935], [-4.858, -10.444, 0.935], [-1.619, -1.973, 0.935], [-8.097, -10.444, 0.935], [-4.858, -1.973, 0.935], [-6.478, -7.831, 1.87], [-6.478, -9.811, 1.87], [-3.239, -7.831, 1.87], [-3.239, -9.811, 1.87], [-3.239, -2.605, 1.87], [-3.239, -4.585, 1.87], [-6.478, -2.605, 1.87], [-6.478, -4.585, 1.87], [-3.239, -5.218, 3.74], [-3.239, -7.198, 3.74], [-6.478, -5.218, 3.74], [-6.478, -7.198, 3.74], [-3.239, -10.444, 3.74], [-6.478, -1.973, 3.74], [-6.478, -10.444, 3.74], [-3.239, -1.973, 3.74], [-4.859, -7.834, 4.651], [-4.857, -9.814, 4.679], [-8.096, -7.839, 4.65], [-8.1, -9.82, 4.686], [-1.619, -2.61, 4.652], [-1.62, -4.59, 4.678], [-4.859, -2.606, 4.66], [-4.855, -4.587, 4.68], [-8.09, -5.224, 6.54], [-1.616, 0.004, 6.542], [-4.831, -5.214, 6.546], [-4.88, 0.004, 6.555], [-1.625, -1.974, 6.519], [-4.858, -7.196, 6.518], [-8.094, -7.204, 6.518], [-4.866, -1.977, 6.535], [-3.24, -7.846, 7.407], [-3.239, -2.619, 7.424], [-6.473, -7.848, 7.42], [-6.492, -2.605, 7.44], [-6.464, -4.582, 7.466], [-6.483, -9.823, 7.472], [-3.215, -4.593, 7.514], [-3.254, -9.821, 7.528], [-3.236, -7.154, 9.255], [-6.487, -7.192, 9.281], [-6.424, -5.229, 9.313], [-3.241, -1.971, 9.293], [-6.545, -1.94, 9.303], [-3.234, 0.001, 9.332], [-3.173, -5.181, 9.405], [-0.061, 0.032, 9.425], [-4.904, -2.523, 10.206], [-8.134, -7.8, 10.198], [-4.835, -4.514, 10.228], [-4.834, -7.703, 10.236], [-8.087, -9.809, 10.251], [-4.935, -9.703, 10.303], [-1.663, -2.558, 10.316], [-1.512, -4.61, 10.334], [-7.358, -5.114, 12.124], [-5.016, -4.415, 12.14], [-7.765, -9.976, 12.131], [-5.427, -9.285, 12.16], [-2.498, -1.192, 12.376], [-3.242, -8.368, 12.376], [-3.035, -6.011, 12.393], [-0.239, -0.396, 12.405], [-2.806, -3.551, 12.42], [-6.979, -2.741, 12.441], [-5.266, -6.794, 12.434], [-7.489, -7.535, 12.449], [-4.753, -1.943, 12.497], [-6.77, -8.837, 14.239], [-6.3, -4.017, 14.274], [-9.024, -9.627, 14.302], [-3.853, -0.74, 14.324], [-4.83, -10.415, 14.32], [-2.08, -4.802, 14.323], [-4.353, -5.581, 14.331], [-6.619, -6.359, 14.32], [-4.579, -8.021, 14.326], [-4.096, -3.198, 14.37], [-1.872, -2.377, 14.372], [-2.362, -7.209, 14.368], [-6.108, -1.581, 14.407], [-3.923, -9.25, 16.302], [-8.153, -8.454, 16.29], [-5.933, -7.634, 16.285], [-3.7, -6.836, 16.328], [-0.976, -1.203, 16.354], [-5.194, -0.404, 16.338], [-6.182, -10.04, 16.298], [-1.198, -3.62, 16.308], [-5.445, -2.825, 16.337], [-3.216, -2.0, 16.337], [-7.938, -6.03, 16.327], [-5.692, -5.224, 16.313], [-3.441, -4.427, 16.328], [-0.072, -0.045, 18.326], [-7.538, -9.688, 18.306], [-5.288, -8.88, 18.281], [-3.036, -8.091, 18.291], [-6.797, -2.457, 18.325], [-4.565, -1.647, 18.332], [-2.328, -0.835, 18.32], [-7.046, -4.861, 18.307], [-4.803, -4.064, 18.32], [-2.561, -3.252, 18.304], [-7.28, -7.277, 18.288], [-5.05, -6.469, 18.302], [-2.812, -5.67, 18.315], [-5.913, -1.293, 20.338], [-3.693, -0.474, 20.325], [-4.679, -10.123, 20.298], [-8.891, -9.338, 20.311], [-6.153, -3.706, 20.322], [-3.91, -2.896, 20.296], [-1.673, -2.086, 20.292], [-6.403, -6.102, 20.293], [-4.176, -5.304, 20.316], [-1.933, -4.492, 20.289], [-6.64, -8.521, 20.271], [-4.386, -7.723, 20.259], [-2.154, -6.922, 20.278]]}, "structure_relaxed_in_r2scan": {"lattice_angstrom": [[-6.478, 0.0, 0.0], [-3.239, -10.451, 0.0], [-2.504, -2.513, 36.754]], "species": ["Ni", "Ni", "Ni", "Ni", "Ni", "Ni", "Ni", "Ni", "Ni", "Ni", "Ni", "Ni", "Ni", "Ni", "Ni", "Ni", "Ni", "Ni", "Ni", "Ni", "Ni", "Ni", "Ni", "Ni", "Ni", "Ni", "O", "Zn", "O", "O", "Zn", "O", "Zn", "Zn", "Zn", "Zn", "Zn", "O", "O", "Zn", "O", "O", "O", "O", "O", "O", "Zn", "Zn", "Zn", "Zn", "O", "O", "O", "O", "Zn", "Zn", "Zn", "Zn", "Zn", "O", "Zn", "O", "Zn", "O", "Zn", "O", "Zn", "O", "Zn", "O", "Zn", "O", "Zn", "O", "Zn", "O", "Zn", "O", "Zn", "O", "Zn", "O", "Zn", "O", "Zn", "O", "Zn", "O", "Zn", "O", "Zn", "O", "Zn", "O", "Zn", "O", "Zn", "O", "Zn", "O", "Zn", "O", "Zn", "O", "Zn", "O", "Zn", "O", "Zn", "O", "Zn", "O", "Zn", "O", "Zn", "O", "Zn", "O", "Zn", "O", "Zn", "O", "Zn", "Zn", "Zn", "Zn", "O", "O", "O", "O", "Zn", "Zn", "Zn", "Zn", "O", "O", "O", "O", "O", "O", "Zn", "O", "O", "Zn", "Zn", "Zn", "Zn", "Zn", "O", "Zn", "O", "O", "Zn", "O", "Ni", "Ni", "Ni", "Ni", "Ni", "Ni", "Ni", "Ni", "Ni", "Ni", "Ni", "Ni", "Ni", "Ni", "Ni", "Ni", "Ni", "Ni", "Ni", "Ni", "Ni", "Ni", "Ni", "Ni", "Ni", "Ni", "Ni", "Ni", "Ni", "Ni", "Ni", "Ni", "Ni", "Ni", "Ni", "Ni", "Ni", "Ni", "Ni", "Ni", "Ni", "Ni", "Ni", "Ni", "Ni", "Ni", "Ni", "Ni", "Ni", "Ni", "Ni", "Ni", "Ni", "Ni", "Ni", "Ni", "Ni", "Ni", "Ni", "Ni", "Ni", "Ni", "Ni", "Ni", "Ni"], "cartesian_positions_angstrom": [[-3.357, -4.935, -14.429], [-3.884, -9.742, -14.418], [-5.384, -3.289, -14.394], [-7.615, -4.117, -14.406], [-8.131, -8.924, -14.393], [-5.591, -5.756, -14.387], [-7.844, -6.544, -14.384], [-2.845, -0.143, -14.38], [-5.1, -0.913, -14.378], [-3.66, -7.332, -14.363], [-0.892, -1.694, -14.382], [-3.154, -2.508, -14.306], [-5.919, -8.125, -14.309], [-4.72, -4.549, -12.528], [-7.445, -10.17, -12.516], [-6.943, -5.366, -12.473], [-5.242, -9.418, -12.469], [-2.772, -6.173, -12.446], [-6.745, -2.992, -12.432], [-6.468, -0.529, -12.441], [-3.019, -8.638, -12.44], [-2.486, -3.826, -12.423], [-2.198, -1.433, -12.221], [-5.0, -7.022, -12.193], [-4.546, -2.139, -12.169], [-7.346, -7.748, -12.155], [-8.022, -7.203, -10.316], [-1.642, -5.162, -10.326], [-1.671, -1.887, -10.298], [-4.852, -1.95, -10.226], [-8.12, -10.4, -10.243], [-4.838, -7.129, -10.221], [-4.838, -10.34, -10.248], [-4.897, -5.15, -10.216], [-6.519, -2.572, -9.401], [-3.188, -7.792, -9.394], [-3.232, -2.604, -9.349], [-6.532, -4.549, -9.295], [-3.234, -4.583, -9.297], [-6.437, -7.83, -9.333], [-6.482, -9.799, -9.285], [-3.232, -9.77, -9.27], [-6.49, -1.975, -7.499], [-3.219, -7.203, -7.492], [-3.24, -1.983, -7.466], [-6.468, -7.194, -7.462], [-6.492, -5.218, -7.446], [-3.236, -5.227, -7.439], [-3.236, -0.008, -7.437], [-6.476, 0.001, -7.427], [-4.864, -4.588, -6.531], [-4.858, -9.808, -6.518], [-1.624, -4.585, -6.513], [-8.093, -9.816, -6.516], [-4.872, -2.609, -6.557], [-4.839, -7.828, -6.55], [-1.618, -2.608, -6.541], [-8.089, -7.838, -6.543], [-1.619, -5.226, -4.656], [-8.097, -7.204, -4.671], [-4.859, -5.22, -4.666], [-4.856, -7.2, -4.674], [-8.096, -10.453, -4.657], [-4.86, -1.981, -4.678], [-4.859, -10.447, -4.659], [-1.619, -1.974, -4.67], [-3.239, -7.831, -3.74], [-3.239, -9.811, -3.74], [-6.478, -7.831, -3.74], [-6.478, -9.811, -3.74], [-6.478, -2.605, -3.74], [-6.478, -4.585, -3.74], [-3.239, -2.605, -3.74], [-3.239, -4.585, -3.74], [-6.478, -5.218, -1.87], [-6.478, -7.198, -1.87], [-3.239, -5.218, -1.87], [-3.239, -7.198, -1.87], [-6.478, -10.444, -1.87], [-3.239, -1.973, -1.87], [-3.239, -10.444, -1.87], [-6.478, -1.973, -1.87], [-8.097, -7.831, -0.935], [-8.097, -9.811, -0.935], [-4.858, -7.831, -0.935], [-4.858, -9.811, -0.935], [-4.858, -2.605, -0.935], [-4.858, -4.585, -0.935], [-1.619, -2.605, -0.935], [-1.619, -4.585, -0.935], [-4.858, -5.218, 0.935], [-4.858, -7.198, 0.935], [-1.619, -5.218, 0.935], [-8.097, -7.198, 0.935], [-4.858, -10.444, 0.935], [-1.619, -1.973, 0.935], [-8.097, -10.444, 0.935], [-4.858, -1.973, 0.935], [-6.478, -7.831, 1.87], [-6.478, -9.811, 1.87], [-3.239, -7.831, 1.87], [-3.239, -9.811, 1.87], [-3.239, -2.605, 1.87], [-3.239, -4.585, 1.87], [-6.478, -2.605, 1.87], [-6.478, -4.585, 1.87], [-3.239, -5.218, 3.74], [-3.239, -7.198, 3.74], [-6.478, -5.218, 3.74], [-6.478, -7.198, 3.74], [-3.239, -10.444, 3.74], [-6.478, -1.973, 3.74], [-6.478, -10.444, 3.74], [-3.239, -1.973, 3.74], [-4.859, -7.834, 4.656], [-4.857, -9.812, 4.668], [-8.096, -7.841, 4.653], [-8.099, -9.819, 4.676], [-1.62, -2.613, 4.653], [-1.619, -4.59, 4.668], [-4.859, -2.608, 4.662], [-4.856, -4.587, 4.673], [-8.086, -5.224, 6.539], [-1.616, 0.007, 6.539], [-4.836, -5.214, 6.549], [-4.87, 0.005, 6.554], [-1.622, -1.969, 6.507], [-4.858, -7.192, 6.514], [-8.092, -7.201, 6.51], [-4.861, -1.974, 6.526], [-3.237, -7.836, 7.417], [-3.233, -2.613, 7.43], [-6.474, -7.844, 7.428], [-6.49, -2.604, 7.435], [-6.466, -4.579, 7.459], [-6.477, -9.817, 7.46], [-3.215, -4.588, 7.487], [-3.248, -9.811, 7.495], [-3.23, -7.154, 9.259], [-6.488, -7.179, 9.274], [-6.439, -5.21, 9.332], [-3.23, -1.965, 9.285], [-6.526, -1.929, 9.281], [-3.226, 0.012, 9.342], [-3.176, -5.177, 9.389], [-0.04, 0.048, 9.398], [-4.893, -2.534, 10.199], [-8.12, -7.796, 10.225], [-4.829, -4.516, 10.206], [-4.841, -7.704, 10.238], [-8.084, -9.795, 10.222], [-4.907, -9.71, 10.283], [-1.635, -2.532, 10.31], [-1.54, -4.577, 10.322], [-7.268, -5.06, 12.172], [-4.929, -4.343, 12.174], [-7.706, -9.907, 12.165], [-5.359, -9.209, 12.205], [-2.442, -1.13, 12.401], [-3.179, -8.285, 12.418], [-2.962, -5.942, 12.418], [-0.19, -0.307, 12.424], [-2.707, -3.495, 12.43], [-6.909, -2.666, 12.45], [-5.212, -6.736, 12.456], [-7.418, -7.49, 12.483], [-4.692, -1.887, 12.499], [-6.76, -8.799, 14.305], [-6.276, -3.973, 14.316], [-9.01, -9.59, 14.34], [-3.818, -0.709, 14.346], [-4.814, -10.384, 14.364], [-2.053, -4.777, 14.364], [-4.325, -5.552, 14.348], [-6.57, -6.326, 14.36], [-4.55, -7.985, 14.354], [-4.055, -3.169, 14.369], [-1.815, -2.345, 14.38], [-2.309, -7.174, 14.404], [-6.053, -1.536, 14.421], [-3.945, -9.247, 16.354], [-8.174, -8.446, 16.361], [-5.945, -7.632, 16.344], [-3.712, -6.83, 16.367], [-0.975, -1.206, 16.385], [-5.2, -0.394, 16.369], [-6.192, -10.041, 16.353], [-1.207, -3.619, 16.355], [-5.446, -2.817, 16.367], [-3.214, -2.002, 16.358], [-7.944, -6.029, 16.376], [-5.697, -5.22, 16.357], [-3.454, -4.421, 16.365], [-0.106, -0.069, 18.38], [-7.579, -9.714, 18.366], [-5.336, -8.907, 18.348], [-3.089, -8.111, 18.358], [-6.831, -2.484, 18.377], [-4.597, -1.673, 18.364], [-2.356, -0.866, 18.369], [-7.083, -4.889, 18.369], [-4.84, -4.088, 18.367], [-2.596, -3.278, 18.358], [-7.326, -7.302, 18.368], [-5.092, -6.494, 18.359], [-2.85, -5.696, 18.37], [-5.981, -1.346, 20.39], [-3.752, -0.53, 20.372], [-4.741, -10.179, 20.367], [-8.966, -9.387, 20.378], [-6.221, -3.763, 20.385], [-3.978, -2.947, 20.355], [-1.738, -2.145, 20.362], [-6.478, -6.163, 20.374], [-4.242, -5.356, 20.377], [-1.994, -4.552, 20.36], [-6.714, -8.581, 20.36], [-4.468, -7.772, 20.346], [-2.234, -6.971, 20.371]]}}, {"contact_face": "(110)", "contact_strains_percent": [2.5, -3.4], "area_angstrom2": 67.7, "formula": "Ni75O64Zn64", "electron_barrier_eV": 0.28, "hole_barrier_eV": 2.22, "interface_energy_J_per_m2": 2.05, "rough_electron_barriers_at_the_semiconductors_upper_and_lower_faces_from_the_field_in_its_middle_eV": [0.21, 0.35], "k_mesh": [4, 4, 1], "largest_force_eV_per_angstrom": 0.04, "relaxation_settled": true, "thickest_mixed_layer_angstrom": 0.0, "contact_atoms": 75, "contact_atoms_over_3.6_angstrom_from_the_semiconductors": 45, "structure_from_the_learned_potential": {"lattice_angstrom": [[6.478, 5.226, 0.0], [-6.478, 5.226, 0.0], [-0.201, 1.865, 34.188]], "species": ["Ni", "Ni", "Ni", "Ni", "Ni", "Ni", "Ni", "Ni", "Ni", "Ni", "Ni", "Ni", "Ni", "Ni", "Ni", "Ni", "Ni", "Ni", "Ni", "Ni", "Zn", "Zn", "O", "Zn", "Zn", "O", "O", "O", "O", "O", "O", "Zn", "Zn", "O", "Zn", "Zn", "Zn", "Zn", "O", "Zn", "O", "Zn", "O", "O", "O", "O", "O", "O", "Zn", "Zn", "Zn", "Zn", "Zn", "O", "Zn", "O", "Zn", "O", "Zn", "O", "Zn", "O", "Zn", "O", "Zn", "O", "Zn", "O", "Zn", "O", "Zn", "O", "Zn", "O", "Zn", "O", "Zn", "O", "Zn", "O", "Zn", "O", "Zn", "O", "Zn", "O", "Zn", "O", "Zn", "O", "Zn", "O", "Zn", "O", "Zn", "O", "Zn", "O", "Zn", "O", "Zn", "O", "Zn", "O", "Zn", "O", "Zn", "O", "Zn", "O", "Zn", "O", "Zn", "O", "Zn", "O", "Zn", "Zn", "Zn", "Zn", "O", "O", "O", "O", "Zn", "O", "O", "O", "Zn", "O", "Zn", "Zn", "Zn", "Zn", "O", "O", "Zn", "Zn", "O", "O", "O", "O", "O", "Zn", "Zn", "Zn", "O", "Zn", "Ni", "Ni", "Ni", "Ni", "Ni", "Ni", "Ni", "Ni", "Ni", "Ni", "Ni", "Ni", "Ni", "Ni", "Ni", "Ni", "Ni", "Ni", "Ni", "Ni", "Ni", "Ni", "Ni", "Ni", "Ni", "Ni", "Ni", "Ni", "Ni", "Ni", "Ni", "Ni", "Ni", "Ni", "Ni", "Ni", "Ni", "Ni", "Ni", "Ni", "Ni", "Ni", "Ni", "Ni", "Ni", "Ni", "Ni", "Ni", "Ni", "Ni", "Ni", "Ni", "Ni", "Ni", "Ni"], "cartesian_positions_angstrom": [[0.768, 3.25, -13.877], [-4.914, 5.275, -13.841], [2.367, 7.295, -13.868], [-1.662, 2.652, -13.845], [5.551, 4.6, -13.785], [-2.428, 5.995, -13.786], [-0.053, 6.641, -13.797], [3.176, 3.898, -13.752], [-0.839, 4.626, -12.671], [1.623, 5.264, -12.671], [3.948, 5.941, -12.649], [0.713, 8.662, -12.613], [-3.27, 4.123, -12.607], [-4.083, 7.082, -12.588], [-0.044, 1.205, -12.539], [-1.693, 7.953, -12.326], [0.848, 3.253, -11.597], [2.337, 7.373, -11.518], [-1.65, 2.66, -11.515], [0.018, 6.492, -11.478], [-4.847, 5.281, -10.654], [4.926, 5.341, -10.497], [-1.664, 8.545, -10.467], [-1.786, 5.191, -10.436], [1.748, 5.281, -10.177], [1.694, 8.512, -10.145], [1.573, 3.346, -9.917], [-1.616, 3.318, -9.794], [-0.057, 5.984, -9.466], [-3.309, 5.874, -9.439], [0.066, 0.509, -9.401], [-3.172, 7.833, -9.399], [-0.065, 8.017, -9.373], [3.363, 5.816, -9.25], [0.016, 2.444, -9.137], [3.216, 7.772, -9.095], [-0.02, 5.223, -7.551], [-3.266, 5.247, -7.545], [3.274, 3.199, -7.497], [0.011, 10.442, -7.471], [-0.022, 8.466, -7.485], [3.27, 5.164, -7.394], [0.008, 3.258, -7.363], [-3.272, 3.28, -7.317], [-1.626, 5.839, -6.594], [1.598, 5.839, -6.581], [-4.856, 5.865, -6.555], [4.885, 5.865, -6.525], [1.66, 2.619, -6.517], [-1.616, 7.809, -6.526], [1.566, 7.822, -6.498], [-1.622, 2.627, -6.468], [1.612, 5.236, -4.677], [1.628, 3.258, -4.664], [-1.622, 5.248, -4.691], [-1.618, 3.272, -4.628], [4.864, 5.225, -4.652], [-1.619, 8.469, -4.68], [-4.854, 5.238, -4.676], [1.609, 8.481, -4.657], [0.0, 2.62, -3.74], [0.0, 0.64, -3.74], [-3.239, 2.62, -3.74], [3.239, 5.866, -3.74], [3.239, 2.62, -3.74], [-3.239, 5.866, -3.74], [0.0, 7.846, -3.74], [0.0, 5.866, -3.74], [3.239, 5.233, -1.87], [3.239, 3.253, -1.87], [0.0, 5.233, -1.87], [0.0, 3.253, -1.87], [0.0, 0.008, -1.87], [0.0, 8.479, -1.87], [-3.239, 5.233, -1.87], [-3.239, 3.253, -1.87], [1.619, 2.62, -0.935], [-4.858, 5.866, -0.935], [-1.619, 2.62, -0.935], [4.858, 5.866, -0.935], [-1.619, 7.846, -0.935], [-1.619, 5.866, -0.935], [1.619, 7.846, -0.935], [1.619, 5.866, -0.935], [4.858, 5.233, 0.935], [-1.619, 8.479, 0.935], [1.619, 5.233, 0.935], [1.619, 3.253, 0.935], [-4.858, 5.233, 0.935], [1.619, 8.479, 0.935], [-1.619, 5.233, 0.935], [-1.619, 3.253, 0.935], [3.239, 2.62, 1.87], [-3.239, 5.866, 1.87], [0.0, 2.62, 1.87], [0.0, 0.64, 1.87], [0.0, 7.846, 1.87], [0.0, 5.866, 1.87], [-3.239, 2.62, 1.87], [3.239, 5.866, 1.87], [0.0, 0.008, 3.74], [0.0, 8.479, 3.74], [3.239, 5.233, 3.74], [3.239, 3.253, 3.74], [-3.239, 5.233, 3.74], [-3.239, 3.253, 3.74], [0.0, 5.233, 3.74], [0.0, 3.253, 3.74], [-1.616, 7.84, 4.639], [-1.615, 5.86, 4.671], [1.61, 2.614, 4.668], [-4.858, 5.859, 4.677], [1.624, 7.858, 4.675], [1.617, 5.875, 4.656], [-1.619, 2.638, 4.697], [4.858, 5.882, 4.657], [1.619, 5.22, 6.49], [-1.584, 5.224, 6.514], [4.864, 5.227, 6.494], [-4.881, 5.212, 6.533], [-1.606, 8.472, 6.507], [1.631, 8.46, 6.562], [1.585, 3.244, 6.554], [-1.623, 3.249, 6.602], [-3.233, 7.798, 7.367], [-3.232, 5.826, 7.422], [-0.012, 0.705, 7.423], [3.235, 5.861, 7.42], [-0.002, 7.816, 7.461], [0.034, 5.828, 7.494], [3.235, 7.835, 7.545], [-0.014, 2.676, 7.574], [3.168, 5.158, 9.208], [-3.031, 5.138, 9.219], [-0.099, 8.663, 9.219], [3.225, 3.186, 9.223], [6.256, 5.427, 9.261], [0.073, 5.117, 9.336], [-3.295, 3.217, 9.432], [0.05, 3.151, 9.557], [-1.508, 6.039, 10.003], [-4.824, 5.672, 10.178], [4.653, 5.888, 10.246], [-1.628, 8.045, 10.292], [1.773, 2.444, 10.297], [1.452, 8.612, 10.38], [1.672, 5.549, 10.417], [-2.491, 2.422, 11.124], [-0.199, 3.316, 11.571], [4.694, 4.796, 11.781], [2.17, 4.292, 11.79], [1.309, 6.755, 11.801], [-3.572, 5.758, 11.81], [-1.197, 6.207, 11.833], [-5.854, 5.279, 11.838], [-0.256, 8.382, 12.784], [-2.693, 7.906, 12.783], [-4.302, 3.649, 12.831], [-1.952, 4.296, 12.913], [1.408, 2.085, 12.909], [-1.015, 1.443, 12.978], [3.106, 5.992, 13.085], [0.42, 5.079, 13.117], [-3.488, 5.822, 14.123], [4.653, 4.532, 14.15], [-1.125, 6.505, 14.153], [-5.912, 5.17, 14.143], [2.219, 3.931, 14.198], [1.316, 7.11, 14.204], [-0.25, 3.207, 14.249], [-2.691, 2.589, 14.289], [2.988, 5.836, 15.483], [-4.316, 3.887, 15.398], [-0.26, 8.451, 15.391], [-1.064, 1.242, 15.439], [-1.869, 4.554, 15.42], [1.378, 1.906, 15.4], [0.546, 5.189, 15.478], [-2.688, 7.802, 15.383], [-2.689, 2.585, 16.689], [-3.486, 5.846, 16.63], [-5.923, 5.178, 16.641], [-0.263, 3.207, 16.674], [-1.066, 6.519, 16.656], [2.174, 3.854, 16.66], [1.364, 7.168, 16.671], [4.604, 4.51, 16.661], [-1.871, 4.544, 17.886], [-2.67, 7.805, 17.888], [1.365, 1.903, 17.873], [0.556, 5.169, 17.882], [-0.253, 8.473, 17.9], [2.978, 5.811, 17.914], [-4.306, 3.909, 17.886], [-1.084, 1.242, 17.893], [-1.045, 6.504, 19.109], [4.599, 4.54, 19.181], [2.186, 3.84, 19.119], [1.365, 7.14, 19.113], [-5.936, 5.218, 19.123], [-2.713, 2.551, 19.119], [-3.467, 5.879, 19.119], [-0.277, 3.175, 19.126]]}, "structure_relaxed_in_r2scan": {"lattice_angstrom": [[6.478, 5.226, 0.0], [-6.478, 5.226, 0.0], [-0.196, 1.874, 34.384]], "species": ["Ni", "Ni", "Ni", "Ni", "Ni", "Ni", "Ni", "Ni", "Ni", "Ni", "Ni", "Ni", "Ni", "Ni", "Ni", "Ni", "Ni", "Ni", "Ni", "Ni", "Zn", "Zn", "O", "Zn", "Zn", "O", "O", "O", "O", "O", "O", "Zn", "Zn", "O", "Zn", "Zn", "Zn", "Zn", "O", "Zn", "O", "Zn", "O", "O", "O", "O", "O", "O", "Zn", "Zn", "Zn", "Zn", "Zn", "O", "Zn", "O", "Zn", "O", "Zn", "O", "Zn", "O", "Zn", "O", "Zn", "O", "Zn", "O", "Zn", "O", "Zn", "O", "Zn", "O", "Zn", "O", "Zn", "O", "Zn", "O", "Zn", "O", "Zn", "O", "Zn", "O", "Zn", "O", "Zn", "O", "Zn", "O", "Zn", "O", "Zn", "O", "Zn", "O", "Zn", "O", "Zn", "O", "Zn", "O", "Zn", "O", "Zn", "O", "Zn", "O", "Zn", "O", "Zn", "O", "Zn", "O", "Zn", "Zn", "Zn", "Zn", "O", "O", "O", "O", "Zn", "O", "O", "O", "Zn", "O", "Zn", "Zn", "Zn", "Zn", "O", "O", "Zn", "Zn", "O", "O", "O", "O", "O", "Zn", "Zn", "Zn", "O", "Zn", "Ni", "Ni", "Ni", "Ni", "Ni", "Ni", "Ni", "Ni", "Ni", "Ni", "Ni", "Ni", "Ni", "Ni", "Ni", "Ni", "Ni", "Ni", "Ni", "Ni", "Ni", "Ni", "Ni", "Ni", "Ni", "Ni", "Ni", "Ni", "Ni", "Ni", "Ni", "Ni", "Ni", "Ni", "Ni", "Ni", "Ni", "Ni", "Ni", "Ni", "Ni", "Ni", "Ni", "Ni", "Ni", "Ni", "Ni", "Ni", "Ni", "Ni", "Ni", "Ni", "Ni", "Ni", "Ni"], "cartesian_positions_angstrom": [[0.77, 3.287, -13.932], [-4.905, 5.274, -13.923], [2.394, 7.278, -13.941], [-1.661, 2.663, -13.918], [5.583, 4.608, -13.888], [-2.442, 5.996, -13.876], [-0.054, 6.629, -13.863], [3.191, 3.933, -13.848], [-0.845, 4.643, -12.721], [1.595, 5.278, -12.72], [3.981, 5.939, -12.715], [0.762, 8.625, -12.707], [-3.251, 4.091, -12.697], [-4.127, 7.12, -12.702], [-0.041, 1.247, -12.637], [-1.686, 7.996, -12.439], [0.862, 3.274, -11.595], [2.354, 7.342, -11.559], [-1.63, 2.662, -11.545], [-0.015, 6.522, -11.483], [-4.856, 5.328, -10.647], [4.907, 5.355, -10.508], [-1.639, 8.553, -10.478], [-1.765, 5.151, -10.423], [1.753, 5.278, -10.201], [1.667, 8.545, -10.19], [1.579, 3.362, -9.881], [-1.617, 3.305, -9.775], [-0.057, 6.009, -9.473], [-3.293, 5.884, -9.455], [0.053, 0.528, -9.395], [-3.149, 7.853, -9.422], [-0.062, 8.054, -9.368], [3.342, 5.859, -9.26], [0.017, 2.465, -9.115], [3.18, 7.827, -9.117], [-0.018, 5.24, -7.571], [-3.268, 5.268, -7.558], [3.285, 3.212, -7.497], [0.012, 10.455, -7.479], [-0.017, 8.479, -7.47], [3.273, 5.179, -7.42], [0.008, 3.28, -7.339], [-3.281, 3.3, -7.318], [-1.624, 5.845, -6.594], [1.601, 5.846, -6.582], [-4.855, 5.882, -6.554], [4.881, 5.879, -6.528], [1.668, 2.636, -6.523], [-1.613, 7.815, -6.526], [1.571, 7.824, -6.497], [-1.631, 2.64, -6.478], [1.612, 5.237, -4.685], [1.63, 3.261, -4.656], [-1.621, 5.246, -4.699], [-1.62, 3.273, -4.623], [4.863, 5.229, -4.662], [-1.619, 8.474, -4.672], [-4.854, 5.24, -4.685], [1.609, 8.484, -4.649], [0.0, 2.62, -3.74], [0.0, 0.64, -3.74], [-3.239, 2.62, -3.74], [3.239, 5.866, -3.74], [3.239, 2.62, -3.74], [-3.239, 5.866, -3.74], [0.0, 7.846, -3.74], [0.0, 5.866, -3.74], [3.239, 5.233, -1.87], [3.239, 3.253, -1.87], [0.0, 5.233, -1.87], [0.0, 3.253, -1.87], [0.0, 0.008, -1.87], [0.0, 8.479, -1.87], [-3.239, 5.233, -1.87], [-3.239, 3.253, -1.87], [1.619, 2.62, -0.935], [-4.858, 5.866, -0.935], [-1.619, 2.62, -0.935], [4.858, 5.866, -0.935], [-1.619, 7.846, -0.935], [-1.619, 5.866, -0.935], [1.619, 7.846, -0.935], [1.619, 5.866, -0.935], [4.858, 5.233, 0.935], [-1.619, 8.479, 0.935], [1.619, 5.233, 0.935], [1.619, 3.253, 0.935], [-4.858, 5.233, 0.935], [1.619, 8.479, 0.935], [-1.619, 5.233, 0.935], [-1.619, 3.253, 0.935], [3.239, 2.62, 1.87], [-3.239, 5.866, 1.87], [0.0, 2.62, 1.87], [0.0, 0.64, 1.87], [0.0, 7.846, 1.87], [0.0, 5.866, 1.87], [-3.239, 2.62, 1.87], [3.239, 5.866, 1.87], [0.0, 0.008, 3.74], [0.0, 8.479, 3.74], [3.239, 5.233, 3.74], [3.239, 3.253, 3.74], [-3.239, 5.233, 3.74], [-3.239, 3.253, 3.74], [0.0, 5.233, 3.74], [0.0, 3.253, 3.74], [-1.616, 7.839, 4.646], [-1.614, 5.861, 4.664], [1.608, 2.612, 4.676], [-4.858, 5.86, 4.669], [1.624, 7.856, 4.68], [1.617, 5.875, 4.651], [-1.618, 2.634, 4.703], [4.857, 5.88, 4.652], [1.615, 5.218, 6.494], [-1.586, 5.222, 6.516], [4.859, 5.225, 6.5], [-4.887, 5.212, 6.536], [-1.614, 8.472, 6.508], [1.625, 8.461, 6.56], [1.572, 3.245, 6.553], [-1.63, 3.25, 6.598], [-3.245, 7.801, 7.377], [-3.234, 5.83, 7.404], [-0.019, 0.714, 7.41], [3.23, 5.862, 7.415], [-0.006, 7.816, 7.472], [0.03, 5.832, 7.486], [3.23, 7.833, 7.554], [-0.027, 2.684, 7.6], [3.154, 5.167, 9.219], [-3.052, 5.156, 9.219], [-0.102, 8.666, 9.222], [3.196, 3.186, 9.226], [6.263, 5.44, 9.26], [0.062, 5.139, 9.346], [-3.301, 3.229, 9.432], [0.023, 3.172, 9.565], [-1.528, 6.049, 10.003], [-4.829, 5.688, 10.136], [4.656, 5.873, 10.233], [-1.652, 8.041, 10.276], [1.733, 2.451, 10.315], [1.45, 8.628, 10.39], [1.66, 5.566, 10.4], [-2.489, 2.381, 11.104], [-0.227, 3.34, 11.659], [4.687, 4.769, 11.818], [2.15, 4.274, 11.832], [1.383, 6.786, 11.84], [-3.553, 5.794, 11.865], [-1.148, 6.247, 11.857], [-5.842, 5.278, 11.873], [-0.224, 8.401, 12.838], [-2.676, 7.9, 12.845], [-4.275, 3.69, 12.881], [-1.929, 4.375, 13.015], [1.404, 2.074, 12.957], [-1.014, 1.419, 13.037], [3.116, 5.963, 13.167], [0.466, 5.133, 13.2], [-3.48, 5.856, 14.202], [4.664, 4.529, 14.228], [-1.097, 6.538, 14.23], [-5.898, 5.184, 14.208], [2.226, 3.93, 14.268], [1.353, 7.138, 14.265], [-0.243, 3.222, 14.304], [-2.672, 2.604, 14.348], [3.012, 5.849, 15.56], [-4.301, 3.91, 15.486], [-0.236, 8.468, 15.483], [-1.035, 1.252, 15.524], [-1.868, 4.575, 15.512], [1.393, 1.927, 15.492], [0.554, 5.206, 15.557], [-2.671, 7.82, 15.491], [-2.667, 2.593, 16.764], [-3.476, 5.862, 16.736], [-5.905, 5.194, 16.745], [-0.246, 3.227, 16.757], [-1.052, 6.523, 16.756], [2.186, 3.888, 16.758], [1.384, 7.173, 16.76], [4.621, 4.534, 16.757], [-1.852, 4.557, 17.975], [-2.661, 7.821, 17.986], [1.379, 1.923, 17.978], [0.569, 5.199, 17.982], [-0.237, 8.478, 17.986], [2.996, 5.842, 18.011], [-4.288, 3.911, 17.978], [-1.061, 1.264, 17.992], [-1.034, 6.517, 19.221], [4.619, 4.551, 19.274], [2.195, 3.882, 19.219], [1.382, 7.164, 19.232], [-5.92, 5.207, 19.235], [-2.685, 2.582, 19.216], [-3.455, 5.879, 19.22], [-0.254, 3.22, 19.227]]}}, {"contact_face": "(100)", "contact_strains_percent": [6.2, -1.2], "area_angstrom2": 50.8, "formula": "Ni64O48Zn48", "electron_barrier_eV": 0.13, "hole_barrier_eV": 2.37, "interface_energy_J_per_m2": 1.9, "k_mesh": [6, 4, 1], "largest_force_eV_per_angstrom": 0.091, "relaxation_settled": true, "thickest_mixed_layer_angstrom": 0.0, "contact_atoms": 64, "contact_atoms_over_3.6_angstrom_from_the_semiconductors": 48, "structure_from_the_learned_potential": {"lattice_angstrom": [[0.0, 5.226, 0.0], [-9.716, 0.0, 0.0], [4.481, -1.305, 35.971]], "species": ["Ni", "Ni", "Ni", "Ni", "Ni", "Ni", "Ni", "Ni", "Ni", "Ni", "Ni", "Ni", "Ni", "Ni", "Ni", "Ni", "Ni", "Ni", "Ni", "Ni", "Ni", "Ni", "Ni", "Ni", "O", "Zn", "Zn", "Zn", "O", "O", "Zn", "Zn", "O", "O", "O", "Zn", "O", "O", "Zn", "Zn", "Zn", "O", "O", "O", "O", "Zn", "Zn", "Zn", "Zn", "O", "Zn", "O", "Zn", "O", "Zn", "O", "Zn", "O", "Zn", "O", "Zn", "O", "Zn", "O", "Zn", "O", "Zn", "O", "Zn", "O", "Zn", "O", "Zn", "O", "Zn", "O", "Zn", "O", "Zn", "O", "Zn", "O", "Zn", "O", "Zn", "O", "Zn", "O", "Zn", "O", "Zn", "O", "Zn", "O", "Zn", "O", "Zn", "Zn", "Zn", "O", "O", "O", "O", "Zn", "Zn", "Zn", "O", "O", "Zn", "O", "O", "O", "Zn", "Zn", "O", "O", "Zn", "Zn", "Zn", "O", "Ni", "Ni", "Ni", "Ni", "Ni", "Ni", "Ni", "Ni", "Ni", "Ni", "Ni", "Ni", "Ni", "Ni", "Ni", "Ni", "Ni", "Ni", "Ni", "Ni", "Ni", "Ni", "Ni", "Ni", "Ni", "Ni", "Ni", "Ni", "Ni", "Ni", "Ni", "Ni", "Ni", "Ni", "Ni", "Ni", "Ni", "Ni", "Ni", "Ni"], "cartesian_positions_angstrom": [[-7.716, 3.434, -15.557], [-5.277, 3.433, -15.556], [-0.43, 3.426, -15.54], [-2.847, 3.424, -15.539], [-2.857, 0.808, -15.479], [-0.42, 0.809, -15.479], [-7.709, 0.813, -15.453], [-5.284, 0.812, -15.454], [-6.496, 2.232, -13.868], [-8.939, 2.194, -13.866], [-4.054, 2.19, -13.864], [-1.639, 2.139, -13.86], [-1.638, 4.696, -13.851], [-8.934, 4.645, -13.839], [-4.058, 4.646, -13.839], [-6.496, 4.623, -13.836], [-7.694, 0.829, -12.427], [-5.301, 0.827, -12.425], [-0.391, 0.809, -12.32], [-2.885, 0.805, -12.314], [-2.821, 3.398, -12.121], [-0.45, 3.4, -12.119], [-5.247, 3.367, -12.063], [-7.738, 3.37, -12.062], [-1.625, 3.296, -10.454], [-1.624, 0.098, -10.324], [-4.82, 0.065, -10.231], [-8.135, 0.063, -10.224], [-4.884, 3.297, -10.198], [-8.079, 3.296, -10.195], [-0.02, 2.615, -9.386], [-3.228, 2.616, -9.385], [-6.478, 0.636, -9.297], [-0.038, 0.654, -9.284], [-3.206, 0.654, -9.281], [-6.48, 2.596, -9.303], [-0.017, 3.236, -7.519], [-3.225, 3.236, -7.518], [-6.479, 5.212, -7.427], [-0.011, 5.211, -7.422], [-3.232, 5.211, -7.42], [-6.479, 3.238, -7.448], [-8.105, 0.631, -6.532], [-4.853, 0.631, -6.53], [-1.621, 0.631, -6.516], [-8.116, 2.613, -6.542], [-1.621, 2.609, -6.543], [-4.842, 2.613, -6.541], [-4.859, 0.002, -4.654], [-4.854, 3.248, -4.681], [-1.62, -0.001, -4.645], [-1.619, 3.245, -4.685], [-8.097, 0.003, -4.655], [-8.1, 3.248, -4.681], [-6.478, 2.62, -3.74], [-6.478, 0.64, -3.74], [-3.239, 2.62, -3.74], [-3.239, 0.64, -3.74], [0.0, 2.62, -3.74], [0.0, 0.64, -3.74], [-3.239, 0.008, -1.87], [-3.239, 3.253, -1.87], [0.0, 0.008, -1.87], [0.0, 3.253, -1.87], [-6.478, 0.008, -1.87], [-6.478, 3.253, -1.87], [-4.858, 2.62, -0.935], [-4.858, 0.64, -0.935], [-1.619, 2.62, -0.935], [-1.619, 0.64, -0.935], [-8.097, 2.62, -0.935], [-8.097, 0.64, -0.935], [-1.619, 0.008, 0.935], [-1.619, 3.253, 0.935], [-8.097, 0.008, 0.935], [-8.097, 3.253, 0.935], [-4.858, 0.008, 0.935], [-4.858, 3.253, 0.935], [-3.239, 2.62, 1.87], [-3.239, 0.64, 1.87], [0.0, 2.62, 1.87], [0.0, 0.64, 1.87], [-6.478, 2.62, 1.87], [-6.478, 0.64, 1.87], [0.0, 0.008, 3.74], [0.0, 3.253, 3.74], [-6.478, 0.008, 3.74], [-6.478, 3.253, 3.74], [-3.239, 0.008, 3.74], [-3.239, 3.253, 3.74], [-1.62, 2.617, 4.655], [-1.616, 0.636, 4.68], [-8.097, 2.614, 4.646], [-8.097, 0.634, 4.685], [-4.858, 2.617, 4.655], [-4.862, 0.636, 4.68], [-8.097, 5.226, 6.543], [-1.601, 5.23, 6.542], [-4.875, 5.23, 6.542], [-8.095, 3.249, 6.516], [-4.863, 3.249, 6.53], [-1.611, 3.248, 6.53], [-3.238, 0.632, 7.448], [-9.706, 2.605, 7.423], [-6.484, 2.605, 7.422], [-3.237, 2.607, 7.428], [-9.7, 0.629, 7.52], [-6.492, 0.629, 7.519], [-3.237, 5.218, 9.304], [-6.511, 3.275, 9.281], [-9.679, 3.274, 9.283], [-3.238, 3.258, 9.295], [-9.699, 5.236, 9.386], [-6.49, 5.237, 9.386], [-1.639, 0.694, 10.196], [-4.834, 0.695, 10.196], [-1.581, 2.688, 10.227], [-4.895, 2.689, 10.229], [-8.093, 2.72, 10.322], [-8.094, 0.689, 10.458], [-1.981, 0.762, 12.059], [-4.476, 0.761, 12.058], [-6.9, 0.794, 12.115], [-9.27, 0.794, 12.117], [-6.836, 3.429, 12.31], [-9.331, 3.432, 12.315], [-4.421, 3.452, 12.423], [-2.03, 3.452, 12.426], [-3.228, 2.017, 13.83], [-5.666, 2.041, 13.833], [-0.79, 2.041, 13.834], [-8.086, 2.091, 13.846], [-8.086, 4.757, 13.863], [-5.671, 4.809, 13.867], [-0.787, 4.812, 13.869], [-3.229, 4.85, 13.872], [-2.017, 3.422, 15.454], [-4.44, 3.421, 15.454], [-9.306, 3.418, 15.48], [-6.868, 3.417, 15.48], [-6.879, 0.826, 15.536], [-9.296, 0.827, 15.536], [-4.449, 0.836, 15.553], [-2.01, 0.836, 15.554], [-8.089, 2.135, 17.174], [-5.658, 2.142, 17.173], [-3.229, 2.149, 17.174], [-0.8, 2.143, 17.176], [-8.087, 4.72, 17.148], [-5.658, 4.718, 17.145], [-3.23, 4.718, 17.144], [-0.8, 4.718, 17.145], [-6.872, 0.796, 18.803], [-4.443, 0.795, 18.804], [-2.016, 0.794, 18.805], [-9.304, 0.794, 18.806], [-6.874, 3.445, 18.816], [-4.446, 3.453, 18.817], [-2.015, 3.459, 18.819], [-9.301, 3.451, 18.817]]}, "structure_relaxed_in_r2scan": {"lattice_angstrom": [[0.0, 5.226, 0.0], [-9.716, 0.0, 0.0], [4.482, -1.288, 36.215]], "species": ["Ni", "Ni", "Ni", "Ni", "Ni", "Ni", "Ni", "Ni", "Ni", "Ni", "Ni", "Ni", "Ni", "Ni", "Ni", "Ni", "Ni", "Ni", "Ni", "Ni", "Ni", "Ni", "Ni", "Ni", "O", "Zn", "Zn", "Zn", "O", "O", "Zn", "Zn", "O", "O", "O", "Zn", "O", "O", "Zn", "Zn", "Zn", "O", "O", "O", "O", "Zn", "Zn", "Zn", "Zn", "O", "Zn", "O", "Zn", "O", "Zn", "O", "Zn", "O", "Zn", "O", "Zn", "O", "Zn", "O", "Zn", "O", "Zn", "O", "Zn", "O", "Zn", "O", "Zn", "O", "Zn", "O", "Zn", "O", "Zn", "O", "Zn", "O", "Zn", "O", "Zn", "O", "Zn", "O", "Zn", "O", "Zn", "O", "Zn", "O", "Zn", "O", "Zn", "Zn", "Zn", "O", "O", "O", "O", "Zn", "Zn", "Zn", "O", "O", "Zn", "O", "O", "O", "Zn", "Zn", "O", "O", "Zn", "Zn", "Zn", "O", "Ni", "Ni", "Ni", "Ni", "Ni", "Ni", "Ni", "Ni", "Ni", "Ni", "Ni", "Ni", "Ni", "Ni", "Ni", "Ni", "Ni", "Ni", "Ni", "Ni", "Ni", "Ni", "Ni", "Ni", "Ni", "Ni", "Ni", "Ni", "Ni", "Ni", "Ni", "Ni", "Ni", "Ni", "Ni", "Ni", "Ni", "Ni", "Ni", "Ni"], "cartesian_positions_angstrom": [[-7.719, 3.412, -15.634], [-5.27, 3.411, -15.633], [-0.433, 3.404, -15.615], [-2.843, 3.403, -15.613], [-2.855, 0.798, -15.569], [-0.42, 0.799, -15.569], [-7.709, 0.805, -15.568], [-5.282, 0.805, -15.567], [-6.495, 2.209, -13.922], [-8.937, 2.176, -13.904], [-4.053, 2.174, -13.901], [-1.638, 2.123, -13.886], [-1.637, 4.682, -13.895], [-8.934, 4.641, -13.906], [-4.056, 4.643, -13.902], [-6.496, 4.623, -13.922], [-7.69, 0.804, -12.472], [-5.302, 0.804, -12.468], [-0.389, 0.782, -12.359], [-2.885, 0.78, -12.353], [-2.831, 3.4, -12.11], [-0.44, 3.398, -12.115], [-5.267, 3.402, -12.103], [-7.723, 3.403, -12.102], [-1.625, 3.325, -10.412], [-1.624, 0.127, -10.326], [-4.822, 0.096, -10.234], [-8.133, 0.094, -10.229], [-4.852, 3.332, -10.199], [-8.108, 3.332, -10.194], [-0.025, 2.636, -9.36], [-3.222, 2.636, -9.356], [-6.478, 0.669, -9.292], [-0.038, 0.675, -9.271], [-3.206, 0.675, -9.268], [-6.479, 2.637, -9.34], [-0.017, 3.251, -7.489], [-3.226, 3.252, -7.487], [-6.479, 5.229, -7.44], [-0.01, 5.226, -7.424], [-3.232, 5.226, -7.421], [-6.479, 3.255, -7.457], [-8.102, 0.641, -6.524], [-4.856, 0.641, -6.523], [-1.62, 0.64, -6.504], [-8.106, 2.62, -6.546], [-1.621, 2.613, -6.531], [-4.854, 2.62, -6.544], [-4.859, 0.003, -4.658], [-4.856, 3.25, -4.674], [-1.619, 0.0, -4.646], [-1.62, 3.25, -4.668], [-8.096, 0.004, -4.659], [-8.1, 3.25, -4.675], [-6.478, 2.62, -3.74], [-6.478, 0.64, -3.74], [-3.239, 2.62, -3.74], [-3.239, 0.64, -3.74], [0.0, 2.62, -3.74], [0.0, 0.64, -3.74], [-3.239, 0.008, -1.87], [-3.239, 3.253, -1.87], [0.0, 0.008, -1.87], [0.0, 3.253, -1.87], [-6.478, 0.008, -1.87], [-6.478, 3.253, -1.87], [-4.858, 2.62, -0.935], [-4.858, 0.64, -0.935], [-1.619, 2.62, -0.935], [-1.619, 0.64, -0.935], [-8.097, 2.62, -0.935], [-8.097, 0.64, -0.935], [-1.619, 0.008, 0.935], [-1.619, 3.253, 0.935], [-8.097, 0.008, 0.935], [-8.097, 3.253, 0.935], [-4.858, 0.008, 0.935], [-4.858, 3.253, 0.935], [-3.239, 2.62, 1.87], [-3.239, 0.64, 1.87], [0.0, 2.62, 1.87], [0.0, 0.64, 1.87], [-6.478, 2.62, 1.87], [-6.478, 0.64, 1.87], [0.0, 0.008, 3.74], [0.0, 3.253, 3.74], [-6.478, 0.008, 3.74], [-6.478, 3.253, 3.74], [-3.239, 0.008, 3.74], [-3.239, 3.253, 3.74], [-1.62, 2.615, 4.655], [-1.617, 0.637, 4.67], [-8.097, 2.612, 4.641], [-8.097, 0.637, 4.664], [-4.857, 2.615, 4.654], [-4.861, 0.637, 4.67], [-8.096, 5.223, 6.524], [-1.612, 5.23, 6.539], [-4.864, 5.229, 6.538], [-8.096, 3.252, 6.498], [-4.86, 3.252, 6.518], [-1.615, 3.252, 6.519], [-3.238, 0.639, 7.446], [-9.707, 2.609, 7.413], [-6.485, 2.608, 7.411], [-3.238, 2.612, 7.431], [-9.7, 0.636, 7.477], [-6.492, 0.636, 7.476], [-3.238, 5.241, 9.325], [-6.512, 3.282, 9.257], [-9.679, 3.282, 9.26], [-3.239, 3.275, 9.282], [-9.693, 5.242, 9.344], [-6.496, 5.241, 9.342], [-1.61, 0.711, 10.175], [-4.866, 0.711, 10.178], [-1.583, 2.699, 10.216], [-4.896, 2.7, 10.22], [-8.094, 2.732, 10.312], [-8.094, 0.704, 10.393], [-2.0, 0.784, 12.08], [-4.456, 0.785, 12.081], [-6.891, 0.791, 12.086], [-9.283, 0.794, 12.09], [-6.837, 3.409, 12.329], [-9.335, 3.41, 12.333], [-4.421, 3.433, 12.445], [-2.034, 3.432, 12.447], [-3.228, 2.018, 13.885], [-5.668, 2.04, 13.869], [-0.788, 2.037, 13.87], [-8.086, 2.08, 13.863], [-8.086, 4.749, 13.864], [-5.67, 4.8, 13.882], [-0.786, 4.8, 13.884], [-3.227, 4.832, 13.905], [-2.015, 3.422, 15.536], [-4.441, 3.421, 15.536], [-9.304, 3.417, 15.537], [-6.868, 3.416, 15.537], [-6.88, 0.817, 15.587], [-9.29, 0.815, 15.588], [-4.453, 0.822, 15.607], [-2.004, 0.822, 15.608], [-8.087, 2.134, 17.258], [-5.658, 2.137, 17.26], [-3.226, 2.14, 17.259], [-0.798, 2.138, 17.26], [-8.085, 4.716, 17.243], [-5.662, 4.717, 17.244], [-3.229, 4.72, 17.245], [-0.794, 4.718, 17.245], [-6.87, 0.799, 18.926], [-4.444, 0.802, 18.926], [-2.015, 0.804, 18.925], [-9.299, 0.8, 18.925], [-6.873, 3.441, 18.941], [-4.446, 3.445, 18.94], [-2.012, 3.447, 18.941], [-9.296, 3.443, 18.94]]}}], "notes_on_the_results": {"notes": ["at electron barriers under 0.37 eV the Fermi level is inside r²SCAN's own conduction band, whose electrons may hold the barrier up", "the learned potential has no spin; in r²SCAN the moments were started parallel, and some may have turned over; no other start was tried, though another order may lie lower, and the real crystal may be antiferromagnetic or nonmagnetic"]}, "run_times": ["structure search with the learned potential PET-MAD, 8 runs (106 to 226 atoms): 535 to 1,422 s each on 16 vCPUs (AMD EPYC).", "r²SCAN relaxation in our DFT code, 4 runs (106 to 219 atoms): 221 to 2,889 s each on 16 vCPUs (Intel Xeon).", "r²SCAN single point in our DFT code (106 atoms): 10,832 s on 16 vCPUs (Intel Xeon).", "r²SCAN single point in our DFT code, 3 runs (160 to 219 atoms): 473 to 1,238 s each on 60 vCPUs (Intel Xeon).", "r²SCAN relaxation of the bulk contact, strained and unstrained, in our DFT code, 4 runs (1 atoms): 68 to 209 s each on 4 vCPUs (AMD EPYC, Intel Xeon)."]}